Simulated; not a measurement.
{"formula": "YHfSi", "space_group": "P4/nmm", "property": "a calculation that gave no result", "of": {"calculation": "magnetocrystalline anisotropy", "settings": {"functional": "r2SCAN", "self-consistent": false}}, "method": {"name": "magnetocrystalline anisotropy, for the crystal as relaxed in r²SCAN", "program": "dft"}, "caution": "The crystal's structure or ground state is in some doubt; see the notes after the results.", "structure": {"origin_choice": 2, "cell": {"a": 4.165, "c": 7.763}, "sites": [["Y", "2c", 0.25, 0.25, 0.3485], ["Hf", "2a", 0.75, 0.25, 0], ["Si", "2c", 0.25, 0.25, 0.7496]], "relaxed_in": "r²SCAN", "starting_structure": "a calculated one from the Alexandria database"}, "ground_state": {"method": "r²SCAN", "program": "dft", "energy_above_hull_meV_per_atom": 67, "magnetic_order": "ferrimagnetic", "kind_of_order_is_decided_in_this_method": false}, "notes_on_the_results": {"notes": ["The anisotropy is not settled, since the spins' response to spin–orbit coupling could not be solved.", "The remaining notes are on the crystal's structure and ground state.", "The magnetic order is undecided, since the lowest states are too close to rank with confidence. DFT often gives a metal weak moments that the real one lacks, so this one's may not be real."]}, "run_times": {"this_calculation": ["r²SCAN single point with force-theorem magnetic anisotropy, stopped by an error (6 atoms, 405 k-points, spin-polarised): 15 s on 16 vCPUs (Intel Xeon)."]}}